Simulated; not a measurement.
{"material": "amorphous SiO₂/largely crystalline HfO₂ with an oxide layer of 75% Y and 25% Ga", "family": "dipole layers between amorphous silica and largely crystalline hafnia", "design": {"dopant": "Ga", "codopant": "Y", "share": 75}, "added_cations_1e14_per_cm2": {"Ga": 1.81, "Y": 5.44}, "method": "Learned potentials made this structure. NEP89 quenched the two films, and PET-MAD relaxed them, and then, with every mass set to 25 u, melted the middle of the stack at 5000 K, held it at 3200 K for 4.5 ps, cooled it to 1400 K in 9 ps and then to 100 K, and relaxed it. r²SCAN at 500 eV (PAW, Γ point, dipole correction) then relaxed it for up to 12 steps, towards 0.12 eV/Å. Atoms tagged 0 stayed where the potentials put them, and those tagged 2 moved as one body. The undoped stacks' and crystalline oxides' values were calculated beforehand in the DFT code, with the same PAW files. A threshold shift is the vacuum step of a blank, which is the same stack with a layer of HfO₂, less this stack's.", "check_against_measurements": "This method missed its check: for six elements, differences between mean shifts were 0.32 V off, where 0.25 was allowed and predicting no change gives 0.44. That supports a large change's direction, and not its size. The other quantities are unchecked. No measured shift was compared for Ga. Measured with Y alone, in other stacks: −0.14 V for 0.1 nm of its oxide, and −0.22 V for 0.7 nm (Zheng et al., IEEE Transactions on Electron Devices, 2022).", "limits": "There is no silicon channel, gate metal or fixed charge, and the layer was put at the interface by hand. The potentials have no explicit long-range electrostatics. PET-MAD's energies favour large dipoles more than r²SCAN's do, so it probably exaggerates differences between layers. The slab's free faces can set its gap. The melt's height is fixed by an assumed volume for each oxide, which the added thickness mostly repeats.", "note": "This is one small glass. Its step scatters from glass to glass by 0.6 to 1.2 V, depending on the layer, so only the mean of many is a prediction. A state's shares are as the DFT code divides it among the atoms, and another division would give other shares.", "zero_of_the_shifts": "The blank only adds HfO₂ to HfO₂, which should shift nothing, yet its vacuum step lies 0.26 ± 0.05 V from that of the stack with no layer, for an unknown cause. So the zero of these shifts is unsure by about that much, and those from the blank were mostly more negative than the measured ones. This layer's mean shift is negative from the blank and positive from the stack with no layer, so the calculation doesn't show which way it moves a threshold.", "threshold_shift_of_all_cells_V": {"mean": -0.229, "standard_error": 0.067, "cells": 128, "mean_from_the_stack_with_no_layer": 0.036}, "r2SCAN": {"vacuum_step_hafnia_less_silica_eV": -0.904, "slab_gap_eV": 4.299, "highest_filled_state_shares": {"Si": 0.0, "O": 0.95, "Hf": 0.04, "Ga": 0.0, "Y": 0.0}, "lowest_empty_state_shares": {"Si": 0.01, "O": 0.47, "Hf": 0.35, "Ga": 0.01, "Y": 0.16}, "threshold_shift_V": -0.701, "largest_force_left_eV_per_angstrom": 0.087, "dopants": {"Ga": {"effective_coordination_number": 3.75, "oxygen_bond_angstrom": 1.843, "share_of_its_oxygens_on_Si": 0.5, "share_of_its_oxygens_on_Hf": 0.25}, "Y": {"effective_coordination_number": 4.89, "oxygen_bond_angstrom": 2.245, "share_of_its_oxygens_on_Si": 0.48, "share_of_its_oxygens_on_Hf": 0.52}}, "Si_O_Si_bridges": 41, "oxygens_on_one_Si": 14, "O_O_bonds": 0}, "structure_from_the_learned_potentials": {"cell_angstrom": [10.5, 10.5, 29.0], "elements": "Si Si O O Si O O Si O Si Si Si O O O O Si Si O O O O Si O O O O O Si O Si O O O O O Si O Si O Si O O O O O O O O O Si O Si Si Si Si O Si O O O O O Si Si O O O O O O Si O Hf O Hf O O O O O O O O O Hf O Hf Hf O O O O O O Hf Hf O Hf Hf O O O O O O Hf Hf O Hf Hf Hf O O Hf O Hf O O Hf O Hf O O Hf Hf O Hf O O O O O O Hf O O O O Hf O Hf O O Ga O Y Y O Ga O Y O O O O Y O Y O O O Y O", "tags": "01100001000110100010110101011010010101101011100000010111000111101101010122212111112121121221121211112112222111212221222222221211222111221122111111111111111111111111", "positions_angstrom": [[4.136, 7.156, 6.281], [5.596, 7.905, 15.15], [10.438, 0.768, 14.272], [8.192, 3.64, 8.599], [0.783, 10.255, 5.933], [3.46, 0.611, 8.965], [5.888, 6.121, 8.5], [6.214, 3.159, 11.823], [10.328, 5.417, 7.878], [1.398, 2.364, 6.426], [1.23, 7.497, 5.852], [1.101, 7.387, 13.067], [10.351, 6.856, 12.147], [1.045, 3.868, 6.002], [1.509, 6.623, 9.72], [9.166, 0.664, 8.798], [3.33, 0.616, 7.358], [4.938, 7.411, 8.896], [6.259, 4.358, 12.88], [4.761, 0.127, 6.818], [3.783, 1.373, 14.191], [1.142, 6.617, 14.469], [5.347, 4.935, 7.478], [2.606, 2.811, 9.959], [4.253, 4.158, 8.387], [7.038, 9.055, 18.034], [7.31, 9.97, 7.034], [9.075, 5.014, 10.741], [9.195, 6.586, 11.07], [4.71, 5.647, 6.162], [8.711, 3.58, 10.131], [0.608, 2.029, 7.808], [0.932, 1.259, 5.298], [1.099, 0.666, 10.057], [3.703, 7.352, 7.84], [5.7, 1.883, 12.706], [5.804, 9.42, 7.102], [3.322, 5.095, 10.78], [9.354, 1.599, 15.274], [8.168, 1.87, 6.652], [10.49, 1.497, 9.214], [9.794, 10.191, 6.529], [9.636, 8.789, 14.981], [8.889, 9.808, 12.674], [5.148, 3.27, 10.623], [0.265, 6.257, 5.409], [1.03, 7.616, 7.482], [5.348, 8.243, 6.034], [2.071, 10.156, 6.951], [5.714, 8.797, 8.606], [7.937, 3.423, 7.026], [10.063, 2.711, 10.171], [8.584, 0.428, 7.276], [2.622, 1.213, 10.199], [3.832, 3.855, 9.915], [2.799, 6.612, 10.712], [6.418, 3.913, 6.849], [10.377, 4.962, 6.316], [2.784, 7.264, 5.424], [4.174, 7.438, 10.313], [2.437, 7.119, 12.187], [7.631, 2.878, 11.106], [7.885, 1.829, 14.759], [0.256, 6.779, 8.646], [4.409, 0.81, 12.788], [7.774, 6.968, 11.798], [2.973, 2.084, 6.728], [9.53, 7.293, 9.603], [0.846, 8.879, 5.082], [5.618, 6.946, 16.44], [8.918, 4.305, 6.071], [10.101, 9.72, 13.709], [3.522, 0.319, 23.854], [10.142, 7.317, 22.391], [6.008, 2.068, 22.09], [8.452, 5.531, 19.735], [6.006, 5.566, 22.098], [4.623, 7.352, 20.178], [5.344, 0.44, 16.468], [7.374, 3.78, 19.979], [4.631, 3.882, 20.228], [9.599, 8.66, 18.02], [0.757, 9.065, 22.098], [2.057, 3.871, 20.086], [0.754, 5.568, 22.104], [0.662, 7.229, 18.67], [7.027, 5.548, 18.26], [2.229, 2.068, 23.482], [5.781, 0.408, 18.52], [8.77, 3.816, 23.859], [8.731, 2.072, 21.895], [1.73, 8.83, 18.263], [9.828, 0.188, 20.144], [3.484, 2.074, 21.898], [4.616, 0.24, 20.236], [10.142, 3.817, 22.388], [3.153, 2.094, 19.784], [9.261, 0.53, 16.556], [0.622, 3.834, 18.645], [8.44, 2.027, 19.748], [6.007, 9.066, 22.095], [6.868, 8.961, 15.1], [9.899, 3.983, 20.271], [3.482, 9.065, 21.902], [3.52, 3.817, 23.857], [8.728, 5.566, 21.902], [2.228, 5.566, 23.487], [3.145, 9.074, 19.789], [4.498, 5.582, 18.305], [8.474, 9.072, 19.793], [2.228, 9.066, 23.486], [8.423, 9.257, 16.436], [8.771, 0.32, 23.849], [8.769, 7.317, 23.861], [7.477, 9.065, 23.483], [9.874, 7.276, 20.227], [10.145, 0.317, 22.382], [6.329, 3.816, 23.908], [3.479, 5.566, 21.901], [7.479, 2.068, 23.479], [3.519, 7.316, 23.856], [4.895, 0.318, 22.384], [6.332, 0.319, 23.908], [1.079, 3.815, 23.914], [3.219, 5.565, 19.852], [7.477, 5.566, 23.486], [9.876, 5.511, 18.031], [5.852, 3.788, 18.485], [1.082, 0.318, 23.909], [1.079, 7.319, 23.918], [6.329, 7.318, 23.911], [5.144, 9.911, 12.728], [2.124, 0.355, 19.867], [5.228, 3.851, 16.413], [4.891, 3.817, 22.383], [8.731, 9.063, 21.9], [4.414, 9.116, 18.151], [2.063, 7.24, 20.154], [0.757, 2.069, 22.095], [4.892, 7.315, 22.385], [2.222, 0.216, 16.437], [5.877, 7.25, 18.51], [7.358, 7.338, 19.963], [1.883, 2.357, 18.034], [3.804, 9.853, 16.411], [3.281, 0.916, 11.627], [3.68, 5.41, 16.266], [6.984, 8.904, 12.725], [8.607, 5.5, 14.453], [7.254, 5.799, 13.348], [5.924, 7.071, 13.773], [5.82, 2.148, 15.201], [0.96, 9.021, 13.17], [2.143, 4.164, 15.513], [10.279, 2.88, 15.616], [9.853, 2.272, 18.403], [0.692, 0.367, 18.179], [4.56, 2.08, 18.425], [1.942, 2.04, 15.333], [7.035, 2.071, 18.13], [1.906, 5.628, 18.064], [4.106, 8.537, 15.18], [10.389, 5.151, 15.434], [7.32, 0.27, 19.914]]}, "structure_after_r2SCAN": {"cell_angstrom": [10.5, 10.5, 29.0], "elements": "Si Si O O Si O O Si O Si Si Si O O O O Si Si O O O O Si O O O O O Si O Si O O O O O Si O Si O Si O O O O O O O O O Si O Si Si Si Si O Si O O O O O Si Si O O O O O O Si O Hf O Hf O O O O O O O O O Hf O Hf Hf O O O O O O Hf Hf O Hf Hf O O O O O O Hf Hf O Hf Hf Hf O O Hf O Hf O O Hf O Hf O O Hf Hf O Hf O O O O O O Hf O O O O Hf O Hf O O Ga O Y Y O Ga O Y O O O O Y O Y O O O Y O", "tags": "01100001000110100010110101011010010101101011100000010111000111101101010122212111112121121221121211112112222111212221222222221211222111221122111111111111111111111111", "positions_angstrom": [[4.136, 7.156, 6.281], [5.353, 7.843, 14.812], [10.252, 0.78, 14.145], [8.192, 3.64, 8.599], [0.783, 10.255, 5.933], [3.46, 0.611, 8.965], [5.888, 6.121, 8.5], [6.149, 3.087, 11.765], [10.328, 5.417, 7.878], [1.398, 2.364, 6.426], [1.23, 7.497, 5.852], [1.053, 7.432, 13.025], [10.316, 6.831, 12.121], [1.045, 3.868, 6.002], [1.512, 6.595, 9.708], [9.166, 0.664, 8.798], [3.33, 0.616, 7.358], [4.938, 7.411, 8.896], [6.153, 4.359, 12.714], [4.761, 0.127, 6.818], [3.656, 1.305, 14.135], [1.112, 6.685, 14.445], [5.347, 4.935, 7.478], [2.535, 2.827, 9.881], [4.253, 4.158, 8.387], [6.726, 8.954, 17.747], [7.31, 9.97, 7.034], [9.041, 4.99, 10.748], [9.17, 6.574, 11.032], [4.71, 5.647, 6.162], [8.683, 3.554, 10.137], [0.608, 2.029, 7.808], [0.932, 1.259, 5.298], [1.071, 0.639, 10.015], [3.703, 7.352, 7.84], [5.596, 1.849, 12.677], [5.804, 9.42, 7.102], [3.331, 5.078, 10.784], [9.133, 1.624, 15.097], [8.168, 1.87, 6.652], [10.476, 1.505, 9.208], [9.794, 10.191, 6.529], [9.44, 8.765, 14.773], [8.77, 9.824, 12.481], [5.082, 3.146, 10.558], [0.265, 6.257, 5.409], [1.03, 7.616, 7.482], [5.348, 8.243, 6.034], [2.071, 10.156, 6.951], [5.714, 8.797, 8.606], [7.937, 3.423, 7.026], [10.049, 2.706, 10.18], [8.584, 0.428, 7.276], [2.571, 1.232, 10.153], [3.796, 3.833, 9.896], [2.794, 6.597, 10.709], [6.418, 3.913, 6.849], [10.377, 4.962, 6.316], [2.784, 7.264, 5.424], [4.172, 7.425, 10.308], [2.4, 7.136, 12.163], [7.583, 2.818, 11.064], [7.732, 1.998, 14.491], [0.256, 6.779, 8.646], [4.294, 0.788, 12.731], [7.719, 6.98, 11.654], [2.973, 2.084, 6.728], [9.523, 7.291, 9.578], [0.846, 8.879, 5.082], [5.394, 6.882, 16.102], [8.918, 4.305, 6.071], [9.951, 9.734, 13.551], [3.119, 0.186, 23.516], [9.738, 7.184, 22.053], [5.605, 1.934, 21.752], [8.077, 5.413, 19.407], [5.602, 5.433, 21.76], [4.236, 7.227, 19.853], [5.097, 0.239, 16.189], [6.979, 3.652, 19.649], [4.227, 3.77, 19.876], [9.29, 8.566, 17.718], [0.353, 8.932, 21.76], [1.658, 3.734, 19.712], [0.351, 5.435, 21.766], [0.303, 7.1, 18.362], [6.652, 5.432, 17.951], [1.826, 1.935, 23.144], [5.431, 0.281, 18.219], [8.367, 3.683, 23.521], [8.328, 1.939, 21.557], [1.394, 8.681, 17.956], [9.461, 0.031, 19.834], [3.081, 1.941, 21.56], [4.234, 0.101, 19.901], [9.738, 3.684, 22.05], [2.777, 1.974, 19.433], [8.862, 0.472, 16.278], [0.223, 3.687, 18.28], [8.059, 1.919, 19.425], [5.603, 8.933, 21.757], [6.626, 8.908, 14.789], [9.502, 3.854, 19.921], [3.079, 8.932, 21.564], [3.116, 3.684, 23.519], [8.325, 5.433, 21.564], [1.824, 5.433, 23.149], [2.787, 8.935, 19.459], [4.124, 5.519, 17.956], [8.113, 8.959, 19.474], [1.824, 8.932, 23.148], [8.125, 9.171, 16.155], [8.367, 0.186, 23.511], [8.366, 7.184, 23.523], [7.074, 8.932, 23.145], [9.485, 7.144, 19.897], [9.742, 0.184, 22.044], [5.926, 3.683, 23.57], [3.076, 5.433, 21.563], [7.075, 1.935, 23.141], [3.116, 7.183, 23.518], [4.491, 0.184, 22.046], [5.928, 0.186, 23.57], [0.676, 3.682, 23.576], [2.828, 5.437, 19.499], [7.073, 5.432, 23.148], [9.502, 5.395, 17.716], [5.465, 3.706, 18.168], [0.678, 0.185, 23.571], [0.676, 7.186, 23.58], [5.925, 7.184, 23.573], [5.001, 9.883, 12.561], [1.761, 0.239, 19.514], [4.867, 3.799, 16.118], [4.488, 3.684, 22.045], [8.328, 8.93, 21.562], [4.087, 8.957, 17.831], [1.675, 7.095, 19.842], [0.354, 1.936, 21.757], [4.488, 7.182, 22.047], [1.944, 0.051, 16.177], [5.526, 7.16, 18.196], [6.977, 7.222, 19.65], [1.544, 2.247, 17.632], [3.519, 9.712, 16.078], [3.162, 0.972, 11.6], [3.367, 5.425, 15.88], [6.861, 8.921, 12.466], [8.476, 5.58, 14.265], [7.119, 5.81, 13.155], [5.729, 7.04, 13.441], [5.68, 2.064, 15.144], [0.848, 9.058, 13.066], [1.898, 4.135, 15.127], [10.075, 2.861, 15.572], [9.528, 2.079, 18.147], [0.347, 0.188, 17.855], [4.197, 1.949, 18.081], [1.769, 1.997, 15.242], [6.663, 1.983, 17.735], [1.521, 5.505, 17.708], [3.843, 8.418, 14.833], [10.255, 5.132, 15.202], [6.952, 0.181, 19.599]]}, "run_times": ["melt and quench of 2 cells with the learned potential PET-MAD, 64 runs (164 atoms): 2,831 to 5,038 s each on 4 vCPUs (AMD EPYC, Intel Xeon).", "r²SCAN relaxation, 128 runs (164 atoms): 103 to 878 s each on 16 vCPUs (AMD EPYC, Intel Xeon).", "HSE06 single point, 4 runs (164 atoms): 434 to 702 s each on 16 vCPUs (AMD EPYC, Intel Xeon)."]}